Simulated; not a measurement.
{"formula": "Sc2ZrAs2", "space_group": "P4/mbm", "property": "orbital make-up of the electronic states", "method": {"name": "r²SCAN, with Löwdin's projections of the states", "program": "our DFT code", "known_error": "In our tests on 61 crystals, our DFT code and VASP agreed within 0.05 eV on a centre and 1 point on a share nine times in ten, but another choice of orbitals often changes a share by 10 to 60% of itself, and typically moves a centre by 0.1 eV, or by 0.3 for an early metal's d and 0.7 for a metal's p."}, "notes": ["Our DFT code projects the states on free atoms' orbitals, made orthogonal by Löwdin's method, and our own script averages over energy, so counts and shares are approximate.", "A shell's centre is the mean energy of the middle 80% of its filled states, over all its element's atoms, and its marks are the means around their 10% and 90% points. Its count includes its share of the bonds, so a formally empty shell has one too.", "Energies are from the Fermi level, and states are counted down to −17 eV. A shell may have gaps between its marks, so its centre is a mean and needn't be a level. Weight in a distant band can pull a mark far out, and the centre too.", "Densities of states are of both spins, and are converged to about 5%, except beside narrow peaks and in dips. Those at the Fermi level are averaged over about 0.1 eV, so beside a steep edge they take in its tail.", "The rest of the states lies in shells that aren't named, such as most elements' outer s, or in no orbital, as between the atoms. Most metals' empty p shells aren't projected on, so their neighbours' counts and shares take in part of that weight.", "The d shell of Sc is wide enough to take in part of the neighbours' states, so its weight in the filled states and at the Fermi level can be too high."], "caution": "The crystal's structure or ground state is in some doubt; see the notes after the results.", "values": {"filled_shells": {"Sc 3d": {"electrons_per_atom": 1.9, "centre_eV": -2.15, "lower_mark_eV": null, "upper_mark_eV": -0.2}, "Zr 4d": {"electrons_per_atom": 3.1, "centre_eV": -1.94, "lower_mark_eV": -6.1, "upper_mark_eV": -0.3}, "As 4s": {"electrons_per_atom": 1.5, "centre_eV": -11.59, "lower_mark_eV": -12.4, "upper_mark_eV": -9.6}, "As 4p": {"electrons_per_atom": 3.9, "centre_eV": -3.65, "lower_mark_eV": -5.3, "upper_mark_eV": -1.9}}, "states_at_the_fermi_level_per_eV_per_atom": 0.5, "mean_states_per_eV_per_atom_in_ranges_from_the_fermi_level": {"−1.5 to 0 eV": 0.55, "−0.3 to 0 eV": 0.64, "0 to 0.3 eV": 0.5, "0 to 1.5 eV": 0.64}, "shares_at_the_fermi_level_percent": {"Sc 3d": 48, "Zr 4d": 39, "As 4p": 5, "the rest": 8}, "states_at_the_fermi_level_per_eV_per_atom_of_its_element": {"Sc 3d": 0.6, "Zr 4d": 0.99, "As 4s": 0.004, "As 4p": 0.059}}, "structure": {"cell": {"a": 7.265, "c": 3.729}, "sites": [["Sc", "4g", 0.1542, 0.6542, 0], ["Zr", "2b", 0, 0, 0.5], ["As", "4h", 0.3495, 0.8495, 0.5]], "relaxed_in": "r²SCAN", "starting_structure": "a calculated one from the Alexandria database"}, "ground_state": {"method": "r²SCAN", "program": "our DFT code", "energy_above_hull_meV_per_atom": 83, "magnetic_order": "antiferromagnetic", "kind_of_order_is_decided_in_this_method": false}, "notes_on_the_results": {"notes": ["Part of Sc 3d lies far down, among the s bands, which pull its lower mark down to −6.8 eV, so that isn't given as a value.", "Within 1.5 eV of the Fermi level the density of states, per eV and atom and averaged over about 0.1 eV, is highest (0.87) at +0.85 eV. Within 1.5 eV of the Fermi level it is lowest (0.27) at −0.65 eV.", "The remaining notes are on the crystal's structure and ground state.", "The magnetic order is undecided, since the lowest states are too close to rank with confidence. DFT often gives a metal weak moments that the real one lacks, so this one's may not be real."]}, "run_times": {"this_property": ["Our DFT code, r²SCAN single point with density of states (10 atoms, 250 k-points, 1,458-point k-mesh for the density of states, spin-polarised): 32 s on 16 vCPUs (AMD EPYC)."]}}